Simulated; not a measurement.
{"material": "amorphous Al₇₈Si₁₆B₆ oxynitride with 35% N", "family": "silicate glasses and oxynitrides", "design": {"base": "Al", "second": "Si", "second_percent": 16, "third": "B", "third_percent": 6, "fourth": null, "fourth_percent": 0, "nitrogen": 35}, "nominal_atomic_percent": {"Al": 33.27, "B": 2.56, "N": 20.07, "O": 37.28, "Si": 6.82}, "method": "One cell of this glass, which learned potentials quenched from the melt and DFT then relaxed. One cell's values scatter about the glass's. Springs kept the hot anions from pairing. So fast a quench leaves more disorder than a real glass has, and the composition may really crystallise or unmix. VASP then calculated the cells in r²SCAN+rVV10 at one k-point, without spin. A cell counts as relaxed if no force is over 0.15 eV/Å. A learned potential proposes how the ions follow a strain or a field, and directions in which it slides are pinned. That can leave one cell's modulus a fifth too high. The moduli are Voigt's averages, an upper bound. Neighbours are counted within 1.32 times the cation's usual distance to its three nearest anions, and their means are over the cations. The mean bond length averages each kind of bond's median. The formation energy is from the elements' crystals and molecules, whose runs had their own cutoff and k-meshes, with no correction. The electrons' responses are plain r²SCAN's. The spectrum is of independent electrons on a finer mesh, with the empty bands raised by HSE06's shift. Tauc's line is fitted where α is 30,000 to 200,000 per cm, and no gap is given where it ends well below the cells' lowest transitions. The index is at 633 nm, from ε∞ in a finite field, with that spectrum's dispersion.", "check_against_measurements": {"summary": "Against measurements on dense films and bulk glasses of oxides and oxynitrides, this method's mean error, and its root-mean-square error in a change, were: density 1% low and 5% (45 cases); Young's modulus 18% low and 21% (29 cases); index 1% high and 3% (34 cases); dielectric constant κ 3% low and 37% (76 cases); Tauc gap 13% low and 23% (31 cases, and 1 with no value). Over amorphous materials of all sorts, they were 1% high and 2% for 50 bond lengths, and 1% high and 13% for 53 coordination numbers. No formation energy or thermal conductivity was compared.", "properties": {"density": {"bar": "met", "least_change_taken_as_resolved": "12%"}, "Young's modulus": {"bar": "missed, with an error in a change of 21% (23% among films), against a bar of 11% and 64% for predicting no change", "least_change_taken_as_resolved": "26%"}, "refractive index": {"bar": "missed, with an error in a change of 4.1% among films, against a bar of 3.5% and 19% for predicting no change", "least_change_taken_as_resolved": "7%"}, "dielectric constant κ": {"bar": "missed, with an error in a change of 37% (45% among films), against a bar of 15% and 90% for predicting no change", "least_change_taken_as_resolved": "45%"}, "Tauc gap": {"bar": "missed, with an error in a change of 23%, against a bar of 9% and 39% for predicting no change", "least_change_taken_as_resolved": "26%"}, "mean bond length": {"bar": "missed, with an error in a change of 2.7% among films, against a bar of 2% and 22% for predicting no change", "least_change_taken_as_resolved": "4%"}, "mean coordination number": {"bar": "missed, with an error in a change of 13% (15% among films), against a bar of 10% and 69% for predicting no change", "least_change_taken_as_resolved": "17%"}}}, "atoms_in_the_cell": {"Al": 34, "B": 3, "N": 21, "O": 38, "Si": 7}, "density_g_per_cm3": 2.997, "youngs_modulus_gpa": 157.325, "mean_coordination": 4.114, "mean_bond_length_angstrom": 1.788, "formation_energy_ev_per_atom": -2.397, "bulk_modulus_gpa": 117.145, "shear_modulus_gpa": 61.64, "failures": [], "structure_from_the_learned_potential": {"cubic_cell_side_angstrom": 10.469, "positions_angstrom": {"Al": [[1.922, 8.478, 3.456], [3.862, 3.539, 1.122], [2.556, 3.532, 3.755], [7.206, 9.219, 8.476], [3.521, 3.935, 6.635], [7.425, 8.405, 5.57], [6.348, 5.198, 0.18], [0.522, 7.894, 9.404], [8.919, 3.808, 7.024], [5.49, 4.648, 3.335], [1.131, 2.902, 8.415], [9.826, 7.887, 1.764], [7.969, 2.709, 4.275], [0.491, 1.372, 3.929], [6.024, 3.293, 6.059], [2.02, 0.131, 8.174], [2.606, 5.418, 9.291], [3.237, 0.987, 2.681], [4.579, 2.906, 8.778], [7.725, 1.613, 7.74], [3.529, 1.06, 5.291], [4.704, 9.118, 6.515], [4.661, 10.125, 9.556], [3.822, 8.458, 1.701], [1.655, 5.857, 1.381], [8.674, 5.498, 1.684], [1.246, 7.93, 6.509], [1.004, 2.656, 1.224], [2.979, 6.354, 4.34], [1.07, 10.221, 1.083], [5.348, 6.067, 7.809], [6.259, 10.368, 3.73], [6.437, 2.043, 10.402], [6.698, 7.247, 2.78]], "B": [[2.729, 1.206, 10.259], [5.581, 6.737, 5.156], [4.412, 7.309, 10.034]], "N": [[0.267, 3.237, 10.118], [3.747, 1.2, 9.207], [4.089, 3.723, 2.873], [2.697, 6.999, 2.529], [1.6, 0.416, 9.989], [2.537, 9.775, 2.281], [8.173, 4.681, 0.168], [2.777, 3.837, 8.326], [5.207, 4.385, 7.262], [4.001, 8.622, 10.361], [2.262, 1.74, 4.117], [2.811, 1.968, 1.083], [2.443, 7.929, 5.125], [1.111, 3.995, 2.616], [10.417, 1.144, 2.056], [5.871, 8.902, 2.327], [7.76, 2.598, 6.191], [2.444, 4.684, 5.296], [7.554, 1.287, 3.171], [5.347, 3.545, 0.004], [6.797, 7.037, 4.597]], "O": [[8.29, 9.971, 1.391], [6.775, 6.166, 8.867], [8.31, 9.328, 4.383], [0.192, 8.761, 0.51], [8.203, 0.036, 8.048], [6.5, 3.772, 4.426], [4.611, 0.632, 3.827], [9.405, 7.232, 9.004], [8.772, 4.325, 3.012], [7.624, 7.945, 7.287], [0.215, 0.016, 4.918], [10.374, 6.198, 1.674], [8.524, 5.468, 7.088], [10.403, 5.281, 4.854], [5.465, 9.456, 8.097], [5.097, 7.244, 6.418], [8.684, 2.928, 8.564], [9.885, 2.732, 4.413], [5.925, 0.358, 0.359], [2.788, 4.781, 0.489], [6.474, 5.528, 2.155], [3.982, 6.583, 8.839], [5.148, 6.545, 0.399], [1.34, 8.849, 8.057], [3.364, 10.265, 6.54], [4.715, 5.923, 4.446], [1.503, 6.58, 10.035], [1.291, 1.492, 7.428], [4.379, 2.432, 6.005], [8.225, 7.259, 1.937], [0.094, 8.538, 3.247], [6.232, 1.954, 8.616], [6.036, 9.602, 5.418], [0.24, 3.875, 7.034], [7.03, 8.631, 10.097], [1.225, 6.269, 7.146], [10.073, 8.133, 5.861], [8.202, 2.017, 0.51]], "Si": [[8.663, 1.025, 1.898], [10.255, 4.183, 3.648], [9.879, 9.155, 4.656], [6.775, 9.48, 0.949], [0.956, 5.062, 6.122], [8.22, 6.609, 8.148], [9.067, 3.368, 10.12]]}}, "structure_relaxed_by_dft": {"cubic_cell_side_angstrom": 10.431, "positions_angstrom": {"Al": [[1.855, 8.431, 3.384], [3.872, 3.523, 1.133], [2.566, 3.514, 3.756], [7.244, 9.17, 8.504], [3.503, 3.915, 6.607], [7.631, 8.324, 5.607], [6.309, 5.182, 0.169], [0.516, 7.846, 9.345], [8.893, 3.762, 6.982], [5.476, 4.684, 3.351], [1.129, 2.872, 8.361], [9.762, 7.848, 1.668], [7.946, 2.752, 4.237], [0.511, 1.389, 3.91], [6.015, 3.262, 6.053], [2.011, 0.102, 8.12], [2.595, 5.37, 9.284], [3.274, 0.945, 2.683], [4.59, 2.906, 8.732], [7.735, 1.566, 7.71], [3.55, 1.016, 5.284], [4.836, 9.134, 6.564], [4.655, 10.107, 9.553], [3.829, 8.405, 1.704], [1.632, 5.808, 1.388], [8.57, 5.476, 1.691], [1.012, 7.931, 6.431], [1.042, 2.654, 1.208], [2.924, 6.36, 4.318], [1.072, 10.185, 1.064], [5.303, 6.062, 7.777], [6.367, 10.299, 3.786], [6.435, 2.035, 10.366], [6.69, 7.231, 2.829]], "B": [[2.745, 1.204, 10.212], [5.591, 6.769, 5.156], [4.381, 7.278, 10.017]], "N": [[0.296, 3.228, 10.071], [3.76, 1.214, 9.161], [4.089, 3.744, 2.881], [2.677, 6.972, 2.5], [1.619, 0.413, 9.933], [2.524, 9.731, 2.26], [8.145, 4.671, 0.137], [2.761, 3.824, 8.288], [5.189, 4.369, 7.238], [3.988, 8.598, 10.318], [2.289, 1.715, 4.106], [2.838, 1.944, 1.093], [2.186, 7.862, 5.061], [1.131, 3.993, 2.603], [10.412, 1.153, 2.038], [5.84, 8.855, 2.347], [7.744, 2.546, 6.152], [2.428, 4.69, 5.285], [7.55, 1.33, 3.147], [5.337, 3.528, 0.006], [6.842, 7.001, 4.648]], "O": [[8.281, 9.945, 1.397], [6.697, 6.114, 8.889], [8.161, 9.32, 4.174], [0.202, 8.734, 0.461], [8.264, 0.0, 8.036], [6.482, 3.81, 4.442], [4.65, 0.58, 3.843], [9.352, 7.171, 9.032], [8.728, 4.278, 2.994], [7.573, 7.862, 7.339], [0.116, 0.043, 4.878], [10.307, 6.155, 1.667], [8.463, 5.408, 7.108], [10.343, 5.293, 4.81], [5.521, 9.464, 8.144], [5.055, 7.262, 6.411], [8.695, 2.884, 8.519], [9.881, 2.744, 4.401], [5.924, 0.351, 0.379], [2.77, 4.735, 0.505], [6.503, 5.506, 2.163], [3.95, 6.539, 8.823], [5.091, 6.508, 0.447], [1.211, 8.834, 7.971], [3.404, 10.162, 6.517], [4.693, 6.024, 4.383], [1.489, 6.54, 9.996], [1.313, 1.473, 7.358], [4.37, 2.406, 6.001], [8.177, 7.249, 1.93], [0.038, 8.548, 3.142], [6.251, 1.944, 8.581], [6.175, 9.582, 5.5], [0.243, 3.841, 6.977], [7.05, 8.566, 10.11], [1.046, 6.295, 7.099], [9.716, 8.178, 5.746], [8.203, 2.013, 0.493]], "Si": [[8.654, 1.045, 1.888], [10.226, 4.185, 3.613], [9.734, 9.195, 4.475], [6.759, 9.429, 0.987], [0.924, 5.06, 6.088], [8.161, 6.527, 8.195], [9.057, 3.366, 10.069]]}}, "run_times": ["melt and quench on the learned potential PET-MAD-S 1.6 (with VASP's single points, to correct its pressure), 6 runs (101 to 103 atoms): 2,644 to 10,735 s each on 4 vCPUs (AMD EPYC, Intel Xeon).", "r²SCAN+rVV10 relaxation in VASP, 6 runs (101 to 103 atoms): 169 to 399 s each on 16 vCPUs (AMD EPYC, Intel Xeon).", "r²SCAN response to a field in VASP, 4 runs (101 to 103 atoms): 342 to 1,022 s each on 16 vCPUs (AMD EPYC, Intel Xeon).", "r²SCAN+rVV10 force constants in VASP, 4 runs (101 to 103 atoms): 384 to 441 s each on 16 vCPUs (AMD EPYC, Intel Xeon).", "r²SCAN+rVV10 elastic constants in VASP, 6 runs (101 to 103 atoms): 538 to 1,034 s each on 16 vCPUs (AMD EPYC, Intel Xeon).", "HSE06 levels in VASP, 4 runs (101 to 103 atoms): 72 to 126 s each on 16 vCPUs (AMD EPYC, Intel Xeon).", "r²SCAN optical spectrum in VASP, 4 runs (101 to 103 atoms): 273 to 388 s each on 16 vCPUs (AMD EPYC, Intel Xeon)."]}